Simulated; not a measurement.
{"formula": "ScNiAl2", "space_group": "Cmcm", "property": "Raman spectrum", "method": {"name": "harmonic modes at Γ, from force constants by perturbation theory in r²SCAN", "program": "The DFT code, with our own scripts for the modes and their symmetries", "known_error": "In our tests on 8 metals, half of 23 measured Raman lines were met within 2.1%, but three were 13 to 15% off."}, "notes": ["The lines' areas aren't calculated.", "The k-points can move a metal's low modes far: in our tests a denser mesh raised one by half in one metal, and made a large imaginary one real in another."], "caution": "Some of these results are doubtful; see the notes after them.", "values": {"lines_allowed_by_symmetry": 12, "strongest_line_cm-1": null, "strongest_line_percent_of_area": null, "strongest_line_efficiency_1e-9_per_cm_per_sr": null, "total_efficiency_1e-9_per_cm_per_sr": null, "lines": [{"frequency_cm-1": 166, "symmetry": "Ag", "kinetic_energy_and_motion": "Ni 75%, Sc 22%"}, {"frequency_cm-1": 177, "symmetry": "B1g", "kinetic_energy_and_motion": "Ni 74%, Al 20%"}, {"frequency_cm-1": 177, "symmetry": "B3g", "kinetic_energy_and_motion": "Sc 54%, Ni 32%"}, {"frequency_cm-1": 200, "symmetry": "Ag", "kinetic_energy_and_motion": "Sc 55%, Al 23%, Ni 21%"}, {"frequency_cm-1": 201, "symmetry": "B1g", "kinetic_energy_and_motion": "Sc 87%"}, {"frequency_cm-1": 221, "symmetry": "B3g", "kinetic_energy_and_motion": "Ni 44%, Sc 31%, Al 25%"}, {"frequency_cm-1": 291, "symmetry": "B3g", "kinetic_energy_and_motion": "Al 79%"}, {"frequency_cm-1": 302, "symmetry": "B3g", "kinetic_energy_and_motion": "Al 82%, Ni 17%"}, {"frequency_cm-1": 306, "symmetry": "B2g", "kinetic_energy_and_motion": "Al 100%"}, {"frequency_cm-1": 308, "symmetry": "Ag", "kinetic_energy_and_motion": "Al 79%, Sc 21%"}, {"frequency_cm-1": 334, "symmetry": "B1g", "kinetic_energy_and_motion": "Al 79%"}, {"frequency_cm-1": 381, "symmetry": "Ag", "kinetic_energy_and_motion": "Al 95%"}], "optical_modes_by_where_symmetry_allows_them": {"Raman": "4Ag + 3B1g + B2g + 4B3g", "infrared": "3B1u + 3B2u + 2B3u", "neither Raman nor infrared": "Au"}}, "structure": {"cell": {"a": 3.99, "b": 9.498, "c": 6.656}, "sites": [["Sc", "4c", 0, 0.0662, 0.25], ["Ni", "4c", 0, 0.7897, 0.25], ["Al", "8f", 0, 0.3518, 0.0513]], "relaxed_in": "r²SCAN", "starting_structure": "a calculated one from the Materials Project"}, "ground_state": {"method": "r²SCAN", "program": "dft", "energy_above_hull_meV_per_atom": 0, "magnetic_order": "none"}, "notes_on_the_results": {"notes": ["In r²SCAN the crystal has no gap, so any laser would be in resonance.", "A separate calculation of its harmonic spectrum, by frozen waves, found no imaginary mode at its own wavevectors."]}, "run_times": {"this_property": ["r²SCAN DFPT Γ-point phonons with their ground state (8 atoms, 800 k-points): 6.9 min on 16 vCPUs (AMD EPYC)."]}}